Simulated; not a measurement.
{"formula": "Sr8Rh5", "space_group": "Pm-3m", "property": "plasma frequency and Fermi velocity", "method": {"name": "r²SCAN", "program": "The DFT code and BoltzTraP2 26.3.1", "known_error": "In our tests on 28 metals, its plasma frequencies missed the measured ones by 13% in the median and were mostly too high, most of all in the magnets Fe and FeSn, at 1.7 and 2.6 times the measured."}, "notes": ["BoltzTraP2 interpolated the bands from 168 irreducible k-points. The sums over the Fermi surface are at 300 K, without spin–orbit coupling. The plasma frequency is Drude's, unscreened. All electrons are taken to have one mean free path λ, which isn't calculated. Correlations that make electrons heavier are left out."], "structure": {"cell": {"a": 7.251}, "sites": [["Sr", "8g", 0.2517, 0.2517, 0.2517], ["Rh", "1a", 0, 0, 0], ["Rh", "1b", 0.5, 0.5, 0.5], ["Rh", "3c", 0, 0.5, 0.5]], "relaxed_in": "r²SCAN", "starting_structure": "a calculated one from the Materials Project"}, "values": {"plasma_frequency_eV": 3.27, "rms_fermi_velocity_1e5_m_per_s": 3.65, "resistivity_times_mean_free_path_1e-16_ohm_m2": 19.3}, "ground_state": {"method": "r²SCAN", "program": "dft", "energy_above_hull_meV_per_atom": 113, "magnetic_order": "none"}, "notes_on_the_results": {"notes": ["On their own k-mesh, these sums have 0.90 states per eV and atom at the Fermi level."]}, "run_times": {"this_property": ["r²SCAN single point with band energies, 2 runs (13 atoms, 128 k-points): 18 s (bands at 19 k-points) and 21 s (bands at 35 k-points) on 4 vCPUs (AMD EPYC).", "r²SCAN single point with band energies, 5 runs (13 atoms, 128 k-points): from 9 s (bands at 70 k-points) to 25 s (bands at 320 k-points) on 16 vCPUs (AMD EPYC), summing to 95 s.", "BoltzTraP2, band interpolation and Boltzmann transport, 4 runs (13 atoms, 5 bands): from 4 s (19 irreducible k-points) to 4 s (168 irreducible k-points) on 4 vCPUs (AMD EPYC), summing to 16 s.", "Together these used 29 vCPU-minutes."]}}